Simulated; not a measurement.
{"formula": "BaZnOSe", "space_group": "P3m1", "property": "Bader charges", "method": {"name": "r²SCAN, with Bader's analysis of the density", "program": "our DFT code", "known_error": "In our tests on over 100 crystals, our DFT code's and VASP's mean charges of an element differed by 0.01 e in the median, and by about 0.3 e at most, in perchlorates, where our DFT code's match a calculation with all the electrons."}, "notes": ["A Bader charge is not an oxidation state: in a salt it's usually smaller, and in an alloy it also counts how the atoms share the space.", "Our own script averages the atoms' charges, and gives any maximum of the density on a bond between two like atoms of a non-metal or metalloid to those atoms.", "The remaining notes are on the crystal's structure and ground state.", "The gap of an oxide of Zn, Cd, In or tetravalent Sn in r²SCAN is often half the real one."], "caution": "The crystal's structure or ground state is in some doubt; see the notes after the results.", "structure": {"cell": {"a": 4.149, "c": 6.158}, "sites": [["Ba", "1a", 0, 0, 0], ["Zn", "1b", "1/3", "2/3", 0.442], ["O", "1b", "1/3", "2/3", 0.1351], ["Se", "1c", "2/3", "1/3", 0.5842]], "relaxed_in": "r²SCAN", "starting_structure": "a calculated one from the Alexandria database"}, "values": {"mean_charges_e": {"Ba": 1.52, "Zn": 0.92, "O": -1.38, "Se": -1.06}, "mean_basin_volumes_Å3": {"Ba": 26.6, "Zn": 14.3, "O": 16.7, "Se": 34.3}}, "ground_state": {"method": "r²SCAN", "program": "our DFT code", "energy_above_hull_meV_per_atom": 63, "magnetic_order": "none"}, "notes_on_the_results": {"notes": ["The remaining notes are on the crystal's structure and ground state.", "Another structure of this formula, one from OQMD in space group P6_3mc, lies 25 meV per atom below the crystal."]}, "run_times": {"this_property": ["Our DFT code, r²SCAN single point with Bader charges (4 atoms, 450 k-points): 11 s on 4 vCPUs (AMD EPYC)."]}}